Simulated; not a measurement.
{"formula": "AgCu2F5", "space_group": "Cmcm", "property": "band gap and magnetic moments under pressure", "method": {"name": "r²SCAN, from cells of slightly less and more volume with the shape and atoms relaxed, at 0 K", "program": "dft", "known_error": "In our tests of r²SCAN on nine mostly stiff crystals without moments, the gap's dE/d ln V was on average 1.0 eV from the measured one and its dE/dP 7 meV per GPa, though a soft crystal's error per GPa can be many times that, and those tests say nothing of a magnet's slopes."}, "notes": ["The remaining notes are on the crystal's structure and ground state.", "r²SCAN can choose the wrong magnetic order, or give one to a crystal that really has none."], "caution": "Some of these results are doubtful; see the notes after them.", "values": {"gap_slope_with_pressure_meV_per_GPa": null, "gap_slope_with_log_volume_eV": null, "least_direct_gap_slope_with_log_volume_eV": null, "log_moment_slope_with_log_volume": 0.14, "hydrostatic_bulk_modulus_GPa": 39.1}, "structure": {"cell": {"a": 3.806, "b": 10.816, "c": 9.932}, "sites": [["Ag", "4c", 0.5, 0.0788, 0.25], ["Cu", "8f", 0, 0.1365, 0.567], ["F", "4c", 0, 0.8124, 0.25], ["F", "8f", 0, 0.0717, 0.1093], ["F", "8f", 0, 0.3449, 0.0559]], "relaxed_in": "r²SCAN", "starting_structure": "a calculated one from the Alexandria database"}, "ground_state": {"method": "r²SCAN", "program": "dft", "energy_above_hull_meV_per_atom": 38, "band_gap_eV": 0.76, "magnetic_order": "antiferromagnetic"}, "notes_on_the_results": {"notes": ["With 2% less and more volume (steps of 0.02 in ln V), and the shape and atoms relaxed, in the same magnetic order, the pressure changes by +0.82 and −0.75 GPa, which is a bulk modulus of 39.1 GPa. Each 1% of volume changes a by −0.10%, b by 0.94% and c by 0.16%.", "The r²SCAN gap changes by −10 meV when squeezed and by +33 meV when stretched. Those make no single slope. The squeezed side alone gives a dE/d ln V of 0.50 eV and the stretched side 1.67, and neither counts as a result.", "The least direct gap changes by −10 meV when squeezed and by +34 meV when stretched. Those make no single slope. The squeezed side alone gives a dE/d ln V of 0.51 eV and the stretched side 1.68, and neither counts as a result.", "The integral of the spin density's size, which is 0.23 μB per atom, changes by −0.25% when squeezed and by +0.30% when stretched, so d ln m/d ln V is 0.14.", "The remaining notes are on the crystal's structure and ground state.", "The crystal's relaxation moved far from the starting structure.", "Without a U, the gap in r²SCAN of a compound with moments on an open d shell can be several times too narrow."]}, "run_times": {"this_property": ["r²SCAN relaxation in a fixed cell, 7 runs (32 atoms, 108 k-points, spin-polarised): from 49 s (1 step) to 1.8 min (4 steps) on 16 vCPUs, summing to 9.4 min.", "r²SCAN single point with band energies, 3 runs (32 atoms, 108 k-points, bands at 36 k-points, spin-polarised): 33 s to 2.5 min each on 16 vCPUs, summing to 3.7 min.", "Together these used 3.5 vCPU-hours."]}}